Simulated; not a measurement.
{"formula": "Ta4VW3", "space_group": "Pmmm", "property": "magnetic ground state among collinear orders", "method": {"name": "r²SCAN", "program": "dft", "known_error": "On metals of V to Ni other than oxides and halides in our tests, it told rightly whether a magnet has a net moment or is an antiferromagnet in 82 of 96, made strong magnets' net moments 14% too large on average, and gave moments to 13 of 22 that have no magnetic order. Its competing phases and elements may have used any of our builds. Put on one zero, their energies agreed within 0.13 meV per atom in nine of ten, but about one magnetic run in fifty ended in another state."}, "notes": ["The moments are spins alone, and a site's is that within a sphere whose radius is about 0.4 of its atom's shortest bond.", "The values with spin–orbit coupling rest on a further run, with no atom moved and the spins started along c. All the others leave it out.", "Plain r²SCAN's moments in the antiferromagnetic metals that we tested were about right where the measured ones are large, but 1 to 2 μB too high where those are about 2 μB or less. Plain r²SCAN also gives moments, small or large, to many metals that have no magnetic order."], "caution": "Some of these results are doubtful; see the notes after them.", "values": {"magnetic_order": "antiferromagnetic", "kind_of_order_is_decided_in_this_method": true, "net_moment_μB_per_formula_unit": 0.0, "site_moments_μB": {"V": [1.52, -1.52]}, "with_spin_orbit": {"sizes_of_spin_moments_μB": {"V": 1.49}}, "without_it_on_the_same_k_points": {"sizes_of_spin_moments_μB": {"V": 1.47}}, "list_of_orders": [{"order": "the ground state's order (spins opposed in all of the V–V pairs at 3.22 Å, none at 4.54 Å and all at 9.10 Å)", "energy_meV_per_magnetic_atom": -40}, {"order": "spins opposed in half of the V–V pairs at 3.22 Å, all at 4.54 Å and all at 9.10 Å", "energy_meV_per_magnetic_atom": -29}, {"order": "spins opposed in all of the V–V pairs at 3.22 Å, all at 4.54 Å and all at 9.10 Å", "energy_meV_per_magnetic_atom": -15.5}, {"order": "spins opposed in all of the V–V pairs at 3.22 Å, none at 4.54 Å and none at 9.10 Å", "energy_meV_per_magnetic_atom": -5.8}, {"order": "parallel spins", "energy_meV_per_magnetic_atom": 0}]}, "structure": {"cell": {"a": 3.222, "b": 4.546, "c": 9.112}, "sites": [["Ta", "1a", 0, 0, 0], ["Ta", "1c", 0, 0, 0.5], ["Ta", "2r", 0, 0.5, 0.2504], ["V", "1f", 0.5, 0.5, 0], ["W", "1h", 0.5, 0.5, 0.5], ["W", "2s", 0.5, 0, 0.2461]], "relaxed_in": "r²SCAN", "starting_structure": "a calculated one from the Alexandria database"}, "ground_state": {"method": "r²SCAN", "program": "dft", "energy_above_hull_meV_per_atom": 33}, "notes_on_the_results": {"notes": ["By their coarse meshes of k-points, the list's energies can be several meV off.", "Spins are opposed in all of the V–V pairs at 3.22 Å and in none at 4.55 Å. The spins form alternating (101) layers, 3.0 Å apart.", "This is the lowest state found from 11 collinear starts. The list's distances and energies, per V, are from rougher runs with fewer k-points, on the structure relaxed from parallel spins. With the two compared states relaxed and with the full k-points, this state lies 32 meV per V below parallel spins. The list leaves out further states, from −3.7 up.", "By our own fit to the orders' energies, the couplings compete. So a non-collinear order, which this search leaves out, may be lower."]}}